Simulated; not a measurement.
{"material": "amorphous Al₄₇Y₂₇Si₂₆ oxynitride with 31% N", "family": "silicate glasses and oxynitrides", "design": {"base": "Al", "second": "Y", "second_percent": 27, "third": "Si", "third_percent": 26, "fourth": null, "fourth_percent": 0, "nitrogen": 31}, "nominal_atomic_percent": {"Al": 19.49, "N": 18.14, "O": 40.38, "Si": 10.78, "Y": 11.2}, "method": "The learned potential PET-MAD-S 1.6 cooled 6 melts of about 100 atoms (starting temperature 3800 to 4400 K) at 84 to 97 K/ps, with its pressure corrected to DFT's, to 45% of their starting temperature, and then to 300 K in a few ps. r²SCAN+rVV10 then relaxed each glass's atoms and volume at 0 K. Springs kept the hot anions from pairing. So fast a quench leaves more disorder than a real glass has, and the composition may really crystallise or unmix. VASP then calculated the cells in r²SCAN+rVV10 at one k-point, without spin. A cell counts as relaxed if no force is over 0.15 eV/Å. A learned potential proposes how the ions follow a strain or a field, and directions in which it slides are pinned. That can leave one cell's modulus a fifth too high. The moduli are Voigt's averages, an upper bound. Neighbours are counted within 1.32 times the cation's usual distance to its three nearest anions, and their means are over the cations. The mean bond length averages each kind of bond's median. The formation energy is from the elements' crystals and molecules, whose runs had their own cutoff and k-meshes, with no correction. The electrons' responses are plain r²SCAN's. The spectrum is of independent electrons on a finer mesh, with the empty bands raised by HSE06's shift. Tauc's line is fitted where α is 30,000 to 200,000 per cm, and no gap is given where it ends well below the cells' lowest transitions. The index is at 633 nm, from ε∞ in a finite field, with that spectrum's dispersion.", "check_against_measurements": {"summary": "Against measurements on dense films and bulk glasses of oxides and oxynitrides, this method's mean error, and its root-mean-square error in a change, were: density 1% low and 5% (45 cases); Young's modulus 18% low and 21% (29 cases); index 1% high and 3% (34 cases); dielectric constant κ 3% low and 37% (76 cases); Tauc gap 13% low and 23% (31 cases, and 1 with no value). Over amorphous materials of all sorts, they were 1% high and 2% for 50 bond lengths, and 1% high and 13% for 53 coordination numbers. No formation energy or thermal conductivity was compared.", "properties": {"density": {"bar": "met", "least_change_taken_as_resolved": "12%"}, "Young's modulus": {"bar": "missed, with an error in a change of 21% (23% among films), against a bar of 11% and 64% for predicting no change", "least_change_taken_as_resolved": "26%"}, "refractive index": {"bar": "missed, with an error in a change of 4.1% among films, against a bar of 3.5% and 19% for predicting no change", "least_change_taken_as_resolved": "7%"}, "dielectric constant κ": {"bar": "missed, with an error in a change of 37% (45% among films), against a bar of 15% and 90% for predicting no change", "least_change_taken_as_resolved": "45%"}, "Tauc gap": {"bar": "missed, with an error in a change of 23%, against a bar of 9% and 39% for predicting no change", "least_change_taken_as_resolved": "26%"}, "mean bond length": {"bar": "missed, with an error in a change of 2.7% among films, against a bar of 2% and 22% for predicting no change", "least_change_taken_as_resolved": "4%"}, "mean coordination number": {"bar": "missed, with an error in a change of 13% (15% among films), against a bar of 10% and 69% for predicting no change", "least_change_taken_as_resolved": "17%"}}}, "density_g_per_cm3": {"mean": 3.673, "standard_error": 0.028, "cells": 6}, "youngs_modulus_gpa": {"mean": 132.907, "standard_error": 2.778, "cells": 6}, "refractive_index": {"mean": 1.878, "standard_error": 0.009, "cells": 4}, "static_dielectric_constant": {"mean": 11.362, "standard_error": 0.434, "cells": 4}, "tauc_gap_ev": {"mean": 4.51, "standard_error": 0.078, "cells": 4}, "mean_coordination": {"mean": 4.718, "standard_error": 0.034, "cells": 6}, "mean_bond_length_angstrom": {"mean": 1.977, "standard_error": 0.006, "cells": 6}, "formation_energy_ev_per_atom": {"mean": -2.693, "standard_error": 0.007, "cells": 6}, "reuss_lower_bound_on_youngs_modulus_gpa": 121.503, "neighbours": {"Al": {"N": {"number": 1.483, "median_distance_angstrom": 1.87}, "O": {"number": 2.724, "median_distance_angstrom": 1.793}}, "N": {"Al": {"number": 1.578, "median_distance_angstrom": 1.87}, "Si": {"number": 1.11, "median_distance_angstrom": 1.71}, "Y": {"number": 1.11, "median_distance_angstrom": 2.383}}, "O": {"Al": {"number": 1.311, "median_distance_angstrom": 1.793}, "Si": {"number": 0.577, "median_distance_angstrom": 1.647}, "Y": {"number": 1.249, "median_distance_angstrom": 2.327}}, "Si": {"N": {"number": 1.862, "median_distance_angstrom": 1.71}, "O": {"number": 2.138, "median_distance_angstrom": 1.647}}, "Y": {"N": {"number": 1.806, "median_distance_angstrom": 2.383}, "O": {"number": 4.493, "median_distance_angstrom": 2.327}}}, "spectrum": {"note": "Near and below the gap it includes the defect states that so fast a quench leaves.", "photon_energy_ev": [3.5, 4.0, 4.5, 5.0, 5.5, 6.0, 6.5, 7.0, 7.5], "epsilon_2": [0.0, 0.0, 0.014, 0.116, 0.433, 0.756, 1.233, 1.754, 2.278]}, "notes_on_the_results": {"remarks": ["HSE06's highest filled and lowest empty levels at Γ, which may be a defect's, lie 4.23, 4.35, 4.11, 4.37 eV apart in the cells. It puts the six levels on each side of the gap 0.95 eV further apart, on average, than r²SCAN does.", "Tauc's line is fitted to the cells' mean r²SCAN spectrum of independent electrons, raised by that much, where α is 30,000 to 200,000 cm⁻¹. α first reaches 10,000 cm⁻¹ at 4.80 eV and 100,000 cm⁻¹ at 6.00 eV.", "The cells' own indices are 1.882, 1.853, 1.892, 1.886, and those cells' mean density is 3.681 g/cm³."]}, "run_times": ["melt and quench on the learned potential PET-MAD-S 1.6 (with VASP's single points, to correct its pressure), 6 runs (99 to 101 atoms): 5,257 to 8,368 s each on 4 vCPUs (AMD EPYC).", "r²SCAN+rVV10 relaxation in VASP, 6 runs (99 to 101 atoms): 217 to 813 s each on 16 vCPUs (AMD EPYC, Intel Xeon).", "r²SCAN response to a field in VASP, 4 runs (99 to 101 atoms): 1,253 to 1,791 s each on 16 vCPUs (AMD EPYC).", "r²SCAN+rVV10 force constants in VASP, 4 runs (99 to 101 atoms): 368 to 793 s each on 16 vCPUs (AMD EPYC, Intel Xeon).", "r²SCAN+rVV10 elastic constants in VASP, 6 runs (99 to 101 atoms): 561 to 1,410 s each on 16 vCPUs (AMD EPYC, Intel Xeon).", "HSE06 levels in VASP, 4 runs (99 to 101 atoms): 121 to 255 s each on 16 vCPUs (AMD EPYC, Intel Xeon).", "r²SCAN optical spectrum in VASP, 4 runs (99 to 101 atoms): 521 to 1,066 s each on 16 vCPUs (AMD EPYC, Intel Xeon)."]}